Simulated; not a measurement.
{"formula": "CuAl2Cr3S8", "space_group": "R3m", "property": "a calculation that gave no result", "of": {"calculation": "magnetocrystalline anisotropy", "settings": {"functional": "r2SCAN", "self-consistent": false}}, "method": {"name": "magnetocrystalline anisotropy, for the crystal as relaxed in r²SCAN", "program": "dft"}, "notes": ["The remaining notes are on the crystal's structure and ground state.", "r²SCAN can choose the wrong magnetic order, or give one to a crystal that really has none."], "caution": "The crystal's structure or ground state is in some doubt; see the notes after the results.", "structure": {"cell": {"a": 7.019, "c": 17.247}, "sites": [["Cu", "3a", 0, 0, 0], ["Al", "3a", 0, 0, 0.2509], ["Al", "3a", 0, 0, 0.6333], ["Cr", "9b", 0.1707, 0.8293, 0.4584], ["S", "3a", 0, 0, 0.3826], ["S", "3a", 0, 0, 0.8678], ["S", "9b", 0.1571, 0.8429, 0.713], ["S", "9b", 0.1775, 0.8225, 0.2082]], "relaxed_in": "r²SCAN", "starting_structure": "a calculated one from the Materials Project"}, "ground_state": {"method": "r²SCAN", "program": "dft", "energy_above_hull_meV_per_atom": 0, "magnetic_order": "antiferromagnetic"}, "notes_on_the_results": {"notes": ["The anisotropy is not settled, since the spins' response to spin–orbit coupling comes out unstable. An unstable response may be the method's fault, or the calculated collinear order may be no minimum.", "The remaining notes are on the crystal's structure and ground state.", "Without a U, the gap in r²SCAN of a compound with moments on an open d shell can be several times too narrow."]}, "run_times": {"this_calculation": ["r²SCAN single point with force-theorem magnetic anisotropy, stopped by an error, 3 runs (28 atoms, 24 k-points, spin-polarised): 1.9 to 2.9 min each on 16 vCPUs (AMD EPYC), summing to 6.8 min."]}}